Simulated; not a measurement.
{"material": "LaAlO₃/NaTaO₃ on NaTaO₃(001)", "family": "junctions of perovskite oxides", "design": {"substrate": "NaTaO3", "face": "001", "first": "LaAlO3", "second": "NaTaO3"}, "junction": "LaAlO₃/NaTaO₃ on NaTaO₃(001)", "structure": "perovskite", "substrate": "NaTaO₃", "face": "(001)", "method": {"program": "dft", "version": "0.2.0 for most permittivities and relaxations of superlattices", "settings": "PAW at 520 eV. Each layer is relaxed in r²SCAN as a strained bulk crystal. Its band edges are those of a dielectric-dependent hybrid, which is PBE0 with its share of exact exchange set once to the inverse of the layer's electronic permittivity in r²SCAN. r²SCAN adds the shifts from a finer k-mesh and from spin–orbit coupling. The potentials at the atoms of an r²SCAN superlattice line up the two layers, whose middles are held while the interfaces relax, and the barriers are the mean of its two interfaces'."}, "check_against_measurements": {"summary": "The barrier for holes was compared with five measured junctions (Schafranek et al., 2011; Treske et al., 2015; Baniecki et al., 2017; Kim et al., 2019; Hoffmann et al., 2026), which are too few for a verdict. Two of the five are photoemission values that their authors think 0.3 and 0.4 eV too small, and two more junctions were left out since laboratories disagree. Its mean error was 0.58 eV in a value, more than the measured values' mean size of 0.34 eV, and 0.43 eV in a change between two junctions, which beats predicting no change (0.73 eV) only through one of the five. Two barriers calculated as 1.1 eV were measured as 0.16 and 0.30 eV, and one calculated as −0.54 eV as 0.15 eV. HSE06, which hadn't been chosen beforehand, did better on the same five, with 0.37 eV in a value and 0.16 eV in a change. The barrier for electrons did worse than predicting no change, with a mean error of 1.2 eV on six junctions, whose values were derived from valence offsets and gaps, or from tunnelling fits that their authors call underestimates (Kim et al., 2017 and 2019; Cho et al., 2021). Alloys and the gaps are unchecked.", "properties": {"barrier for holes": {"bar": "missed, with too few cases, an error in a change of 0.43 eV, against a bar of 0.35 and 0.73 for predicting no change, and an error in a value of 0.58 eV, against a bar of 0.17", "least_change_taken_as_resolved": "0.75 eV"}}, "failed": {"barrier for electrons": "an error in a change of 0.83 eV, against a bar of 0.13 and 0.27 for predicting no change"}}, "warnings": "An alloy is one small ordered cell, the interfaces are undoped, and the atoms don't vibrate. Whether a layer could be grown, or would relax its strain, separate or take another structure, is untested. Each bulk layer keeps a centre of inversion, so a ferroelectric is calculated unpolarised. The superlattice's free planes can polarise. In five junctions with a titanate, barring their moves in the plane changed the r²SCAN line-up by up to 0.05 eV. Relaxed in the DFT code's r²SCAN, eleven alloys' lattice constants lay from 0.1% below to 0.8% above the interpolated ones, so an alloy's strains can be out by that much. Two B cations in equal amounts are in rock-salt order, whose gap may be far from a random alloy's. The layers share an AO plane at one interface and a BO₂ plane at the other, and the barriers are the mean of the two. Those planes leave no charge even where the cations' valences differ, so any electron gas is left out.", "definitions": "The barrier for electrons is the second layer's conduction edge less the first's, and that for holes is the first's valence edge less the second's. Of the four methods, the last is the result, and the only one that the check against measurements speaks of. The substrate only sets the lattice in the plane. Strain is positive under tension, against a lattice that in an alloy is interpolated linearly between calculated ones.", "barriers_from_the_first_layer_into_the_second_eV": {"r²SCAN": {"electrons": -1.316, "holes": 0.573}, "HSE06": {"electrons": -1.156, "holes": 0.495}, "dielectric-dependent hybrid": {"electrons": -1.206, "holes": 0.398}, "that hybrid with spin–orbit coupling": {"electrons": -1.32, "holes": 0.406}}, "calculated_alignment": "staggered (type II)", "layers": [{"material": "LaAlO₃", "is_an_ordered_model_of_an_alloy": false, "strains_along_the_cell_vectors_in_the_plane_percent": [2.37, 2.37], "principal_strains_in_the_plane_percent": [2.37, 2.37], "strain_along_the_growth_percent": -1.86, "mean_bonds_A": {"Al–O": 1.924}, "mean_B_O_B_angles_degrees": {"in the plane": 170.1, "across the plane": 165.1}, "electronic_permittivity_r2scan": 4.38, "share_of_exact_exchange": 0.228, "orbitals_of_the_edges_r2scan": {"valence": {"O 2p": 0.944, "La 5p": 0.006, "La 5d": 0.045, "La 4f": 0.005}, "conduction": {"O 2s": 0.052, "O 2p": 0.029, "La 5d": 0.882, "La 4f": 0.035}}, "gap_eV": {"r²SCAN": 3.942, "HSE06": 4.841, "dielectric-dependent hybrid": 5.393, "that hybrid with spin–orbit coupling": 5.395}, "structure_before_relaxing_A": {"symbols": ["O", "O", "O", "O", "O", "O", "O", "O", "O", "O", "O", "O", "Al", "Al", "Al", "Al", "La", "La", "La", "La"], "cell": [[5.49, 0.0, 0.0], [0.0, 5.49, 0.0], [0.0, 0.0, 7.478243]], "positions": [[1.23525, 1.50975, -0.186967], [3.98025, 1.23525, 0.186967], [1.50975, 4.25475, -0.186967], [4.25475, 3.98025, 0.186967], [0.274485, 0.0, 1.869561], [2.470515, 2.745, 1.869561], [1.23525, 1.50975, 3.926088], [3.98025, 1.23525, 3.552155], [1.50975, 4.25475, 3.926088], [4.25475, 3.98025, 3.552155], [-0.274485, 0.0, 5.608683], [3.019485, 2.745, 5.608683], [0.0, 0.0, 0.0], [2.745, 2.745, 0.0], [0.0, 0.0, 3.739122], [2.745, 2.745, 3.739122], [2.745, 0.0, 1.869561], [0.0, 2.745, 1.869561], [2.745, 0.0, 5.608683], [0.0, 2.745, 5.608683]]}, "structure_after_relaxing_A": {"symbols": ["O", "O", "O", "O", "O", "O", "O", "O", "O", "O", "O", "O", "Al", "Al", "Al", "Al", "La", "La", "La", "La"], "cell": [[5.49, 0.0, 0.0], [0.0, 5.49, 0.0], [0.0, 0.0, 7.442893]], "positions": [[1.372471, 1.37253, 7.275276], [4.117471, 1.37247, 0.167617], [1.372529, 4.11753, 7.275276], [4.117529, 4.11747, 0.167617], [0.243829, 0.0, 1.860723], [2.501171, 2.745, 1.860723], [1.372471, 1.37253, 3.889063], [4.117471, 1.37247, 3.55383], [1.372529, 4.11753, 3.889063], [4.117529, 4.11747, 3.55383], [5.246171, -0.0, 5.58217], [2.988829, 2.745, 5.58217], [-0.0, 0.0, 0.0], [2.745, 2.745, 0.0], [0.0, 0.0, 3.721446], [2.745, 2.745, 3.721446], [2.742334, -1e-05, 1.860723], [0.002666, 2.74499, 1.860723], [2.747666, 1e-05, 5.58217], [-0.002666, 2.74501, 5.58217]]}}, {"material": "NaTaO₃", "is_an_ordered_model_of_an_alloy": false, "strains_along_the_cell_vectors_in_the_plane_percent": [0.0, 0.0], "principal_strains_in_the_plane_percent": [0.0, 0.0], "strain_along_the_growth_percent": 0.16, "mean_bonds_A": {"Ta–O": 1.981}, "mean_B_O_B_angles_degrees": {"in the plane": 156.8, "across the plane": 158.1}, "electronic_permittivity_r2scan": 4.75, "share_of_exact_exchange": 0.211, "orbitals_of_the_edges_r2scan": {"valence": {"O 2p": 0.992, "Ta 5d": 0.005}, "conduction": {"O 2p": 0.016, "Ta 5d": 0.984}}, "gap_eV": {"r²SCAN": 3.199, "HSE06": 4.18, "dielectric-dependent hybrid": 4.585, "that hybrid with spin–orbit coupling": 4.481}, "structure_before_relaxing_A": {"symbols": ["O", "O", "O", "O", "O", "O", "O", "O", "O", "O", "O", "O", "Ta", "Ta", "Ta", "Ta", "Na", "Na", "Na", "Na"], "cell": [[5.49, 0.0, 0.0], [0.0, 5.49, 0.0], [0.0, 0.0, 7.765]], "positions": [[1.23525, 1.50975, -0.194101], [3.98025, 1.23525, 0.194101], [1.50975, 4.25475, -0.194101], [4.25475, 3.98025, 0.194101], [0.274534, 0.0, 1.94125], [2.470466, 2.745, 1.94125], [1.23525, 1.50975, 4.076601], [3.98025, 1.23525, 3.688399], [1.50975, 4.25475, 4.076601], [4.25475, 3.98025, 3.688399], [-0.274534, 0.0, 5.82375], [3.019534, 2.745, 5.82375], [0.0, 0.0, 0.0], [2.745, 2.745, 0.0], [0.0, 0.0, 3.8825], [2.745, 2.745, 3.8825], [2.745, 0.0, 1.94125], [0.0, 2.745, 1.94125], [2.745, 0.0, 5.82375], [0.0, 2.745, 5.82375]]}, "structure_after_relaxing_A": {"symbols": ["O", "O", "O", "O", "O", "O", "O", "O", "O", "O", "O", "O", "Ta", "Ta", "Ta", "Ta", "Na", "Na", "Na", "Na"], "cell": [[5.49, 0.0, 0.0], [0.0, 5.49, 0.0], [0.0, 0.0, 7.777062]], "positions": [[1.161782, 1.581372, 7.510823], [3.906782, 1.163628, 0.266239], [1.583218, 4.326372, 7.510823], [4.328218, 3.908628, 0.266239], [0.368506, 0.07381, 1.944266], [2.376494, 2.81881, 1.944266], [1.161782, 1.581372, 4.15477], [3.906782, 1.163628, 3.622292], [1.583218, 4.326372, 4.15477], [4.328218, 3.908628, 3.622292], [5.121494, -0.07381, 5.832797], [3.113506, 2.67119, 5.832797], [0.0, 0.0, 0.0], [2.745, 2.745, 0.0], [0.0, 0.0, 3.888531], [2.745, 2.745, 3.888531], [2.760424, -0.127919, 1.944266], [-0.015424, 2.617081, 1.944266], [2.729576, 0.127919, 5.832797], [0.015424, 2.872919, 5.832797]]}}], "superlattice": {"thicknesses_A": {"LaAlO₃": 20.5, "NaTaO₃": 25.3}, "atoms_held": [1, 3, 6, 8, 11, 14, 17, 20, 23, 26, 29, 31, 34, 36, 39, 42, 45, 48, 51, 53, 56, 59, 63, 66, 70, 73, 76, 79, 82, 85, 89, 92, 95, 98, 102, 105, 108, 111, 115, 118], "structure_before_relaxing_A": {"symbols": ["O", "O", "O", "O", "O", "O", "O", "O", "O", "O", "O", "O", "O", "O", "O", "O", "O", "O", "O", "O", "O", "O", "O", "O", "O", "O", "O", "O", "O", "O", "O", "O", "O", "Al", "Al", "Al", "Al", "Al", "Al", "Al", "Al", "Al", "Al", "Al", "La", "La", "La", "La", "La", "La", "La", "La", "La", "La", "La", "O", "O", "O", "O", "O", "O", "O", "O", "O", "O", "O", "O", "O", "O", "O", "O", "O", "O", "O", "O", "O", "O", "O", "O", "O", "O", "O", "O", "O", "O", "O", "O", "O", "O", "O", "O", "O", "O", "O", "Ta", "Ta", "Ta", "Ta", "Ta", "Ta", "Ta", "Ta", "Ta", "Ta", "Ta", "Ta", "Ta", "Na", "Na", "Na", "Na", "Na", "Na", "Na", "Na", "Na", "Na", "Na", "Na", "Na"], "cell": [[5.49, 0.0, 0.0], [0.0, 5.49, 0.0], [0.0, 0.0, 45.743407]], "positions": [[1.372471, 1.37253, 45.57579], [1.372471, 1.37253, 7.275276], [1.372471, 1.37253, 14.718169], [4.117471, 1.37247, 7.61051], [4.117471, 1.37247, 15.053403], [1.372529, 4.11753, 45.57579], [1.372529, 4.11753, 7.275276], [1.372529, 4.11753, 14.718169], [4.117529, 4.11747, 7.61051], [4.117529, 4.11747, 15.053403], [0.243829, 0.0, 1.860723], [0.243829, 0.0, 9.303616], [0.243829, 0.0, 16.746509], [2.501171, 2.745, 1.860723], [2.501171, 2.745, 9.303616], [2.501171, 2.745, 16.746509], [1.372471, 1.37253, 3.889063], [1.372471, 1.37253, 11.331956], [1.372471, 1.37253, 18.774849], [4.117471, 1.37247, 3.55383], [4.117471, 1.37247, 10.996723], [4.117471, 1.37247, 18.439616], [1.372529, 4.11753, 3.889063], [1.372529, 4.11753, 11.331956], [1.372529, 4.11753, 18.774849], [4.117529, 4.11747, 3.55383], [4.117529, 4.11747, 10.996723], [4.117529, 4.11747, 18.439616], [5.246171, 0.0, 5.58217], [5.246171, 0.0, 13.025063], [2.988829, 2.745, 5.58217], [2.988829, 2.745, 13.025063], [2.988829, 2.745, 20.467956], [0.0, 0.0, 0.0], [0.0, 0.0, 7.442893], [0.0, 0.0, 14.885786], [2.745, 2.745, 7.442893], [2.745, 2.745, 14.885786], [0.0, 0.0, 3.721446], [0.0, 0.0, 11.164339], [0.0, 0.0, 18.607232], [2.745, 2.745, 3.721446], [2.745, 2.745, 11.164339], [2.745, 2.745, 18.607232], [2.742334, 5.48999, 1.860723], [2.742334, 5.48999, 9.303616], [2.742334, 5.48999, 16.746509], [0.002666, 2.74499, 1.860723], [0.002666, 2.74499, 9.303616], [0.002666, 2.74499, 16.746509], [2.747666, 1e-05, 5.58217], [2.747666, 1e-05, 13.025063], [5.487334, 2.74501, 5.58217], [5.487334, 2.74501, 13.025063], [5.487334, 2.74501, 20.467956], [1.161782, 1.581372, 22.145982], [1.161782, 1.581372, 29.923044], [1.161782, 1.581372, 37.700106], [3.906782, 1.163628, 22.67846], [3.906782, 1.163628, 30.455522], [3.906782, 1.163628, 38.232584], [3.906782, 1.163628, 0.266239], [1.583218, 4.326372, 22.145982], [1.583218, 4.326372, 29.923044], [1.583218, 4.326372, 37.700106], [4.328218, 3.908628, 22.67846], [4.328218, 3.908628, 30.455522], [4.328218, 3.908628, 38.232584], [4.328218, 3.908628, 0.266239], [0.368506, 0.07381, 24.356487], [0.368506, 0.07381, 32.133549], [0.368506, 0.07381, 39.910611], [2.376494, 2.81881, 24.356487], [2.376494, 2.81881, 32.133549], [2.376494, 2.81881, 39.910611], [1.161782, 1.581372, 26.566991], [1.161782, 1.581372, 34.344053], [1.161782, 1.581372, 42.121115], [3.906782, 1.163628, 26.034513], [3.906782, 1.163628, 33.811575], [3.906782, 1.163628, 41.588637], [1.583218, 4.326372, 26.566991], [1.583218, 4.326372, 34.344053], [1.583218, 4.326372, 42.121115], [4.328218, 3.908628, 26.034513], [4.328218, 3.908628, 33.811575], [4.328218, 3.908628, 41.588637], [5.121494, 5.41619, 20.467956], [5.121494, 5.41619, 28.245018], [5.121494, 5.41619, 36.02208], [5.121494, 5.41619, 43.799142], [3.113506, 2.67119, 28.245018], [3.113506, 2.67119, 36.02208], [3.113506, 2.67119, 43.799142], [0.0, 0.0, 22.412221], [0.0, 0.0, 30.189283], [0.0, 0.0, 37.966345], [2.745, 2.745, 22.412221], [2.745, 2.745, 30.189283], [2.745, 2.745, 37.966345], [2.745, 2.745, -0.0], [0.0, 0.0, 26.300752], [0.0, 0.0, 34.077814], [0.0, 0.0, 41.854876], [2.745, 2.745, 26.300752], [2.745, 2.745, 34.077814], [2.745, 2.745, 41.854876], [2.760424, 5.362081, 24.356487], [2.760424, 5.362081, 32.133549], [2.760424, 5.362081, 39.910611], [5.474576, 2.617081, 24.356487], [5.474576, 2.617081, 32.133549], [5.474576, 2.617081, 39.910611], [2.729576, 0.127919, 20.467956], [2.729576, 0.127919, 28.245018], [2.729576, 0.127919, 36.02208], [2.729576, 0.127919, 43.799142], [0.015424, 2.872919, 28.245018], [0.015424, 2.872919, 36.02208], [0.015424, 2.872919, 43.799142]]}, "structure_after_relaxing_A": {"symbols": ["O", "O", "O", "O", "O", "O", "O", "O", "O", "O", "O", "O", "O", "O", "O", "O", "O", "O", "O", "O", "O", "O", "O", "O", "O", "O", "O", "O", "O", "O", "O", "O", "O", "Al", "Al", "Al", "Al", "Al", "Al", "Al", "Al", "Al", "Al", "Al", "La", "La", "La", "La", "La", "La", "La", "La", "La", "La", "La", "O", "O", "O", "O", "O", "O", "O", "O", "O", "O", "O", "O", "O", "O", "O", "O", "O", "O", "O", "O", "O", "O", "O", "O", "O", "O", "O", "O", "O", "O", "O", "O", "O", "O", "O", "O", "O", "O", "O", "Ta", "Ta", "Ta", "Ta", "Ta", "Ta", "Ta", "Ta", "Ta", "Ta", "Ta", "Ta", "Ta", "Na", "Na", "Na", "Na", "Na", "Na", "Na", "Na", "Na", "Na", "Na", "Na", "Na"], "cell": [[5.49, 0.0, 0.0], [0.0, 5.49, 0.0], [0.0, 0.0, 45.743407]], "positions": [[1.323592, 1.379356, 45.586521], [1.372471, 1.37253, 7.275276], [1.365998, 1.377065, 14.71357], [4.117471, 1.37247, 7.61051], [4.111055, 1.366151, 15.041534], [1.378976, 4.159834, 45.576993], [1.372529, 4.11753, 7.275276], [1.370308, 4.115922, 14.702964], [4.117529, 4.11747, 7.61051], [4.114649, 4.118605, 15.032984], [0.267649, -0.006374, 1.861376], [0.243829, 0.0, 9.303616], [0.235089, -0.017601, 16.728728], [2.482503, 2.745268, 1.904105], [2.501171, 2.745, 9.303616], [2.5178, 2.757922, 16.728774], [1.379712, 1.36198, 3.907167], [1.372471, 1.37253, 11.331956], [1.347385, 1.392883, 18.714682], [4.120085, 1.378028, 3.556371], [4.117471, 1.37247, 10.996723], [4.155199, 1.408072, 18.416633], [1.363058, 4.104482, 3.910294], [1.372529, 4.11753, 11.331956], [1.343626, 4.088031, 18.742825], [4.104789, 4.119014, 3.558175], [4.117529, 4.11747, 10.996723], [4.137035, 4.09428, 18.443737], [5.239888, -0.000298, 5.583817], [5.246171, 0.0, 13.025063], [2.992291, 2.74278, 5.593539], [2.988829, 2.745, 13.025063], [2.973088, 2.671169, 20.491962], [-0.019683, 0.001662, -0.074955], [0.0, 0.0, 7.442893], [-0.00387, -0.001907, 14.878634], [2.745, 2.745, 7.442893], [2.749158, 2.745573, 14.878711], [0.000251, -0.00529, 3.724102], [0.0, 0.0, 11.164339], [0.005791, 0.007477, 18.578468], [2.740202, 2.741685, 3.759609], [2.745, 2.745, 11.164339], [2.739768, 2.736138, 18.577988], [2.726164, 5.482736, 1.880828], [2.742334, 5.48999, 9.303616], [2.74702, 5.485152, 16.789628], [-0.011568, 2.734357, 1.880961], [0.002666, 2.74499, 9.303616], [0.013222, 2.747298, 16.694697], [2.74877, -0.00318, 5.598263], [2.747666, 1e-05, 13.025063], [5.487464, 2.741347, 5.598857], [5.487334, 2.74501, 13.025063], [5.488923, 2.764501, 20.231446], [1.079233, 1.644366, 22.240626], [1.161782, 1.581372, 29.923044], [1.160165, 1.583327, 37.689739], [3.86148, 1.11803, 22.67671], [3.906782, 1.163628, 30.455522], [3.897672, 1.172056, 38.23172], [4.106373, 1.332601, 0.259404], [1.588598, 4.334405, 22.155777], [1.583218, 4.326372, 29.923044], [1.57866, 4.326693, 37.689696], [4.386191, 3.827718, 22.581758], [4.328218, 3.908628, 30.455522], [4.31622, 3.909589, 38.23271], [4.148083, 4.107635, 0.250618], [0.346605, 0.039252, 24.363083], [0.368506, 0.07381, 32.133549], [0.356137, 0.080367, 39.912979], [2.408764, 2.86007, 24.365082], [2.376494, 2.81881, 32.133549], [2.343997, 2.829225, 39.885271], [1.15858, 1.588211, 26.543505], [1.161782, 1.581372, 34.344053], [1.158573, 1.596036, 42.106289], [3.902057, 1.158956, 26.035966], [3.906782, 1.163628, 33.811575], [3.895538, 1.177332, 41.581674], [1.591533, 4.333991, 26.578854], [1.583218, 4.326372, 34.344053], [1.576133, 4.327295, 42.109507], [4.340796, 3.898724, 26.055331], [4.328218, 3.908628, 33.811575], [4.308344, 3.922554, 41.584948], [5.228857, 5.50497, 20.490488], [5.119218, 5.423021, 28.24465], [5.121494, 5.41619, 36.02208], [5.16508, 5.452519, 43.82397], [3.116077, 2.663487, 28.245611], [3.113506, 2.67119, 36.02208], [3.117232, 2.69321, 43.749677], [-0.001442, -0.021278, 22.408464], [0.0, 0.0, 30.189283], [-0.000623, 0.00326, 38.004856], [2.744627, 2.715733, 22.419104], [2.745, 2.745, 30.189283], [2.73986, 2.749037, 37.933585], [2.720609, 2.745865, -0.153861], [-0.003428, -0.000765, 26.309069], [0.0, 0.0, 34.077814], [-0.022818, 0.00212, 41.940387], [2.750356, 2.749588, 26.313065], [2.745, 2.745, 34.077814], [2.719795, 2.748542, 41.766197], [2.732037, 5.358073, 24.400092], [2.760424, 5.362081, 32.133549], [2.748286, 5.374639, 39.903088], [5.494476, 2.615537, 24.392172], [5.474576, 2.617081, 32.133549], [5.454362, 2.609893, 39.909861], [2.752929, 0.005532, 20.23055], [2.731354, 0.13118, 28.260836], [2.729576, 0.127919, 36.02208], [2.716668, 0.081272, 43.782531], [0.017727, 2.872819, 28.252658], [0.015424, 2.872919, 36.02208], [0.00367, 2.848492, 43.783054]]}}, "run_times": ["r²SCAN relaxation of a strained layer in the DFT code, 4 runs (20 atoms): 20 to 94 s each on 16 vCPUs (AMD EPYC, Intel Xeon).", "r²SCAN bands and permittivity of a strained layer in the DFT code, 2 runs (20 atoms): 39 to 55 s each on 16 vCPUs (AMD EPYC).", "r²SCAN, HSE06, dielectric-dependent hybrid and spin–orbit levels of a strained layer in the DFT code, 2 runs (20 atoms): 72 to 154 s each on 16 vCPUs (AMD EPYC, Intel Xeon).", "r²SCAN relaxation of the superlattice (120 atoms): 149 s on 16 vCPUs (AMD EPYC)."]}